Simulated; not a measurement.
{"formula": "TaPd9In2", "space_group": "P4/mmm", "property": "vacancy", "of": {"defect": "Pd vacancy", "site": ["Pd", "2e", 0, 0.5, 0.5], "charge": 0}, "method": {"name": "r²SCAN supercell, relaxed in a fixed cell", "program": "dft", "known_error": "In 25 pure metals the vacancy's energy was 0.3 eV from the measured one on average and up to 1.1 eV off; no alloy or metallic compound was checked, and of magnetic compounds only two oxides, whose O vacancies were 0.3 and 0.9 eV too high."}, "notes": ["It is in a supercell of 96 atoms that repeats every 11.2 Å.", "In the compound the chemical potential of Pd is at most its element's, and wherever it is lower, the vacancy costs less by as much.", "An element's sites are numbered in the order in which the structure lists them.", "The values leave out spin–orbit coupling."], "structure": {"cell": {"a": 3.963, "c": 12.008}, "sites": [["Ta", "1a", 0, 0, 0], ["Pd", "1c", 0.5, 0.5, 0], ["Pd", "2e", 0, 0.5, 0.5], ["Pd", "2h", 0.5, 0.5, 0.3286], ["Pd", "4i", 0, 0.5, 0.1572], ["In", "2g", 0, 0, 0.3351]], "relaxed_in": "r²SCAN", "starting_structure": "a calculated one from the Alexandria database"}, "values": {"formation_energy_with_its_atom_put_in_its_element_eV": 1.28, "the_same_with_no_atom_moved_eV": 1.37, "element_as": "fcc Pd (space group Fm-3m, ferromagnetic in r²SCAN, unlike the real metal; the moments lower that metal by about 10 meV per Pd atom)", "change_of_net_moment_muB": 0.0}, "ground_state": {"method": "r²SCAN", "program": "dft", "energy_above_hull_meV_per_atom": 0, "magnetic_order": "none"}, "notes_on_the_results": {"notes": ["Of the sites that DFT relaxed, the cheapest is Pd2.", "Relaxing moves the nearest atoms: 4 In by 0.08 Å inwards; 8 Pd by 0.02 Å inwards on average.", "A learned potential (PET-OMat) gave DFT its first guesses, and found no other low minimum by pushing the atoms around this vacancy. Also relaxed: Pd3, 0.04 eV higher (its largest move is In's 0.06 Å); Pd4, 0.62 eV higher (its largest move is Pd's 0.12 Å); Pd1, 0.67 eV higher (its largest move is Pd's 0.09 Å). Part of that comparison is only on the relaxation's coarser k-points."]}, "run_times": {"this_property": ["The learned potential PET-OMat, relaxations of a supercell with a vacancy (95 atoms, 4 defect positions): 44 s on 16 vCPUs (AMD EPYC).", "r²SCAN relaxation in a fixed cell, 4 runs (95 atoms, 3×3×3 k-mesh): from 45 s (3 steps) to 2.7 min (4 steps) on 16 vCPUs (AMD EPYC), summing to 5.9 min.", "r²SCAN relaxation in a fixed cell (96 atoms, 3×3×3 k-mesh, 3 steps): 6 s on one H100 GPU.", "r²SCAN single point, 9 runs: from 9 s (12 atoms, 216 k-points) to 9.9 min (95 atoms, 3×3×3 k-mesh, spin-polarised) on 4 vCPUs, summing to 44 min.", "r²SCAN single point, 3 runs (95 atoms): from 1.9 min (3×3×3 k-mesh, spin-polarised) to 3.3 min (5×5×5 k-mesh) on 16 vCPUs (AMD EPYC), summing to 7.8 min.", "r²SCAN single point, 4 runs (95 atoms, 3×3×3 k-mesh, spin-polarised): 7 to 11 s each on one H100 GPU, summing to 38 s.", "Together these used 6.8 vCPU-hours and 44 s of an H100.", "Its runs, timed or not, include those on the perfect crystal, but not any shared ones behind its element's energy."]}}